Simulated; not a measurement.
{"formula": "TaNiIrZn", "space_group": "F-43m", "property": "relaxed structure and formation energy", "method": {"name": "r²SCAN", "program": "dft", "known_error": "On magnetic metals in our tests, it missed measured formation enthalpies by 0.08 eV per atom and volumes by 2% on average. Its competing phases and elements may have used any of our builds. Put on one zero, their energies agreed within 0.13 meV per atom in nine of ten, but about one magnetic run in fifty ended in another state."}, "notes": ["A learned potential took the relaxation's first steps, and DFT finished it. No distortion of lower symmetry was looked for, except any that an order of spins or orbitals brings, so the crystal may be unstable against one.", "The values with spin–orbit coupling rest on a further run, with no atom moved and the spins started along c. All the others leave it out.", "The hull is built from a list of measured and predicted phases of these elements, in the same method. Most of those were relaxed by a learned potential and then loosely by DFT, which in a few left the potential's cell as it was.", "In our tests the cohesive energies of 22 transition metals missed by 0.4 eV per atom on average, and a compound carries its elements' errors in proportion.", "The formation energy is relative to bcc Ta, ferromagnetic fcc Ni, fcc Ir and hcp Zn.", "Our list of phases has no other structure of this formula, so none was compared.", "r²SCAN can give a metal moments that are too large, or that the real one lacks, and can choose the wrong order."], "caution": "Some of these results are doubtful; see the notes after them.", "values": {"formation_energy_eV_per_atom": -0.422, "energy_above_hull_meV_per_atom": 53, "cohesive_energy_eV_per_atom": 5.72, "band_gap_eV": 0.0, "states_at_fermi_level_per_eV_per_atom": 0.07, "unenhanced_sommerfeld_coefficient_mJ_per_K2_per_mol_of_atoms": 0.17, "density_g_per_cm3": 14.65, "volume_Å3_per_atom": 14.09, "magnetic_order": "antiferromagnetic", "kind_of_order_is_decided_in_this_method": true, "net_moment_μB_per_formula_unit": 0.0, "formation_energy_with_spin_orbit_eV_per_atom": -0.422, "band_gap_with_spin_orbit_eV": 0.0, "states_at_fermi_level_with_spin_orbit_per_eV_per_atom": 0.09, "dimensions_of_bonding": 3, "is_polar": false, "nearest_neighbours_Å": {"Ni–Zn": 2.64, "Ta–Ir": 2.64, "Ta–Ni": 2.64}, "neighbours": {"Ta": "4 Ni at 2.64 Å, 4 Ir at 2.64 Å and 6 Zn at 3.04 Å", "Ni": "4 Zn at 2.64 Å, 4 Ta at 2.64 Å and 6 Ir at 3.04 Å", "Ir": "4 Ta at 2.64 Å, 4 Zn at 2.64 Å and 6 Ni at 3.04 Å", "Zn": "4 Ni at 2.64 Å, 4 Ir at 2.64 Å and 6 Ta at 3.04 Å"}, "lowest_mixture_of_other_formulas": [{"formula": "TaIr2Zn", "space_group": "I4/mmm", "share_of_atoms": 0.429, "formation_energy_eV_per_atom": -0.64, "structure_is_from": "Alexandria"}, {"formula": "TaNi5Zn2", "space_group": "I4/mmm", "share_of_atoms": 0.286, "formation_energy_eV_per_atom": -0.304, "structure_is_from": "Alexandria"}, {"formula": "Ta3Ir", "space_group": "Pm-3n", "share_of_atoms": 0.143, "formation_energy_eV_per_atom": -0.542, "structure_is_by_analogy": true}, {"formula": "NiZn", "space_group": "P4/mmm", "share_of_atoms": 0.143, "formation_energy_eV_per_atom": -0.254, "structure_is_from": "the Materials Project"}], "energy_above_that_mixture_meV_per_atom": 53}, "structure": {"cell": {"a": 6.086}, "sites": [["Ta", "4a", 0, 0, 0], ["Ni", "4c", 0.25, 0.25, 0.25], ["Ir", "4d", 0.75, 0.75, 0.75], ["Zn", "4b", 0.5, 0.5, 0.5]], "relaxed_in": "r²SCAN", "before_relaxation": {"source": "a calculated one from the Alexandria database", "space_group": "F-43m", "cell": {"a": 6.142}, "sites": [["Ta", "4a", 0, 0, 0], ["Ni", "4c", 0.25, 0.25, 0.25], ["Ir", "4d", 0.75, 0.75, 0.75], ["Zn", "4b", 0.5, 0.5, 0.5]]}}, "notes_on_the_results": {"notes": ["The states at the Fermi level are averaged over about 0.1 eV. Its bands overlap so little that this average may be what gives it most of them, so they and the Sommerfeld coefficient are only rough.", "Any gap is under 0.05 eV, as the valence and conduction bands touch or nearly do. They are at most 0.02 eV apart.", "With spin–orbit coupling it has no gap, as the valence and conduction bands overlap by at least 0.06 eV."]}, "run_times": {"relaxation_and_ground_state": ["The learned potential PET-OMat, first guess at the structure, which DFT may not use (4 atoms): 7 s on 4 vCPUs (AMD EPYC).", "r²SCAN single point, 10 runs: from 7 s (4 atoms, 8×8×8 k-mesh, light settings) to 22 s (8 atoms, 256 k-points, spin-polarised, light settings) on 4 vCPUs (Intel Xeon), summing to 2.0 min.", "r²SCAN single point (8 atoms, 2,048 k-points, spin-polarised): 30 s on 16 vCPUs (Intel Xeon).", "r²SCAN relaxation, 3 runs (4 atoms): from 9 s (9×9×9 k-mesh, 5 steps) to 26 s (16×16×16 k-mesh, 4 steps) on 4 vCPUs (Intel Xeon), summing to 45 s.", "r²SCAN single point with band energies, 3 runs (8 atoms, 2,048 k-points, spin-polarised): from 37 s (bands at 26 k-points) to 84 s (bands at 664 k-points) on 16 vCPUs (Intel Xeon), summing to 2.8 min.", "r²SCAN single point with density of states (8 atoms, 196 k-points, 1,568-point k-mesh for the density of states, spin-polarised): 35 s on 16 vCPUs (Intel Xeon).", "r²SCAN+SOC single point with density of states (8 atoms, 196 k-points, 1,568-point k-mesh for the density of states): 2.2 min on 16 vCPUs (Intel Xeon).", "r²SCAN+SOC single point with band energies (8 atoms, 196 k-points, bands at 11 k-points): 29 s on 16 vCPUs (Intel Xeon).", "Together these used 1.9 vCPU-hours."]}}